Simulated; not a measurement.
{"formula": "AgZnRhF6", "space_group": "P-31c", "property": "dielectric response", "method": {"name": "r²SCAN perturbation theory, at 0 K", "program": "dft", "known_error": "In our tests against measurements, in r²SCAN, electronic permittivities under 5, in transition metals' compounds, were typically 10% off (4 crystals), and static ones under 20 were 4% off (85, mostly measured at room temperature)."}, "notes": ["The indices and the reflectance, at normal incidence, hold well below the gap and above the vibrations, and the polarisability is by Clausius and Mossotti's relation. A single permittivity is a mean over directions, and the single index and the reflectance follow from the mean electronic permittivity. The principal indices are listed lowest first, and the birefringence is their spread.", "Tensors have x along a and y in the plane of a and b, and a Born tensor is that of the atom at its site's listed position, with a row for each direction of the field.", "The listed frequencies are harmonic, at Γ and transverse, with each degenerate set given once. Stability away from Γ wasn't calculated.", "The remaining notes are on the crystal's structure and ground state.", "r²SCAN puts Cu's and Ag's filled d levels too high, so such a compound's gap is typically 1 to 2 eV too narrow, and can close."], "structure": {"cell": {"a": 5.325, "c": 10.291}, "sites": [["Ag", "2b", 0, 0, 0], ["Zn", "2c", "1/3", "2/3", 0.25], ["Rh", "2d", "2/3", "1/3", 0.25], ["F", "12i", 0.0075, 0.363, 0.6463]], "relaxed_in": "r²SCAN", "starting_structure": "a calculated one from the Alexandria database"}, "values": {"static_permittivity": 6.1, "electronic_permittivity": 2.99, "ionic_permittivity": 3.12, "refractive_index": 1.73, "principal_refractive_indices": [1.69, 1.747, 1.747], "birefringence": 0.058, "reflectance_below_the_gap": 0.071, "electronic_polarisability_Å3_per_formula_unit": 12.0, "static_permittivity_tensor": [[6.32, 0, 0], [0, 6.32, 0], [0, 0, 5.68]], "electronic_permittivity_tensor": [[3.05, 0, 0], [0, 3.05, 0], [0, 0, 2.85]], "born_charges_e": [{"site": "Ag", "mean": 1.41, "tensor": [[1.32, 0.04, 0], [-0.04, 1.32, 0], [0, 0, 1.58]]}, {"site": "Zn", "mean": 2.26, "tensor": [[2.63, 0, 0], [0, 2.63, 0], [0, 0, 1.51]]}, {"site": "Rh", "mean": 2.62, "tensor": [[2.92, 0, 0], [0, 2.92, 0], [0, 0, 2.02]]}, {"site": "F", "mean": -1.05, "tensor": [[-1.12, -0.37, -0.03], [-0.48, -1.18, -0.46], [-0.1, -0.49, -0.85]]}], "infrared_active_frequencies_cm-1": [76, 82, 94, 137, 140, 188, 198, 234, 272, 313, 372, 477, 488, 506], "permittivity_that_each_adds": [0.02, 0.69, 0.74, 0.0, 0.05, 0.38, 0.04, 0.16, 0.0, 0.04, 0.42, 0.01, 0.4, 0.17], "other_optical_frequencies_cm-1": [47, 67, 112, 128, 143, 190, 199, 208, 212, 236, 263, 317, 366, 408, 408, 471, 482, 502, 503, 551], "highest_polar_longitudinal_frequency_cm-1": 551}, "ground_state": {"method": "r²SCAN", "program": "dft", "energy_above_hull_meV_per_atom": 19, "magnetic_order": "none"}, "notes_on_the_results": {"notes": ["Of the 3.12 that the ions add to the mean permittivity, 0.74 comes from the vibration at 94 cm⁻¹ (kinetic energy 70% Ag, 15% F and 11% Rh), 0.69 from that at 82 cm⁻¹ (41% F, 41% Ag and 14% Rh) and 0.42 from that at 372 cm⁻¹ (82% F and 12% Zn). The polar vibrations' mean frequency, weighted by what each adds and taken over inverse squares, is 122 cm⁻¹.", "The lowest optical vibration's kinetic energy is 41% F, 37% Rh and 23% Zn, and the highest one's 71% F and 26% Rh.", "The structure's symmetry forbids piezoelectricity."]}, "run_times": {"this_property": ["r²SCAN DFPT Γ-point phonons, permittivity and Born charges with their ground state (18 atoms, 75 k-points, further k-points of its own for the field's response): 43 s on 16 vCPUs (AMD EPYC)."]}}